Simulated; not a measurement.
{"material": "amorphous Sr₅₀Si₃₈Ta₁₂ oxide", "family": "silicate, aluminate and oxynitride glasses", "design": {"Al": 0, "Mg": 0, "Sr": 50, "La": 0, "Y": 0, "Sc": 0, "Ta": 12, "Ti": 0, "nitrogen": 0}, "nominal_atomic_percent": {"Sr": 19.53, "Si": 14.84, "Ta": 4.69, "O": 60.94}, "method": "A learned potential (a NEP fitted to r²SCAN) cooled 16 melts of about 400 atoms from 3568 K at 7 K/ps in LAMMPS. Anions were kept from pairing in the melts, and any percentage of N in the name is of the anions. The densities and neighbours are the potential's, at 300 K, over the 16 that stayed amorphous. The mean coordination counts the anions around a cation, which lie within 2.1 Å of Si, 3.3 Å of Sr and 2.6 Å of Ta. The neighbours are counted in the same way. The rest are means over small cells, which the potential quenched faster. r²SCAN in the DFT code relaxed the atoms without spin, in a cell whose volume the potential had set, and HSE06 was run on the result. A gap lies between a cell's highest filled and lowest empty levels at Γ, so tail and defect states count. The formation energy is from the elements' crystals and O₂ and N₂ molecules, with no correction. The quench is many orders of magnitude faster than any real melt's, and the glass has no hydrogen or pores, so a deposited film may be denser or lighter. This composition may crystallise or unmix when it is really melted.", "check_against_measurements": {"summary": "This method's density was compared with 56 measurements on bulk silicate, aluminate and oxynitride glasses, of which 23 were new after the potential's last refit. It was 4% low on average and 11% low at worst, in the only glass with Ta, and a change between two glasses was off by 3.7% (root mean square). Only one glass had Ti, and every one with nitrogen also had Mg, Sr, Sc, Y or La. The number density is the same quantity over the known mean mass, so it has the same errors. No deposited film was compared, and nor was any gap, formation energy or coordination number.", "properties": {"density": {"bar": "met", "least_change_taken_as_resolved": "8%"}, "number density": {"bar": "met", "least_change_taken_as_resolved": "8%"}}}, "density_g_per_cm3": {"mean": 4.28, "standard_error": 0.013}, "atoms_per_nm3": {"mean": 65.236, "standard_error": 0.119}, "mean_coordination": {"mean": 5.706, "standard_error": 0.018}, "formation_energy_ev_per_atom": {"mean": -3.164, "standard_error": 0.006}, "r2scan_gap_ev": {"mean": 4.251, "standard_error": 0.108}, "hse06_gap_ev": {"mean": 5.34, "standard_error": 0.12}, "each_glass_density_g_per_cm3": [4.319, 4.346, 4.209, 4.346, 4.349, 4.215, 4.324, 4.254, 4.261, 4.292, 4.234, 4.332, 4.212, 4.268, 4.224, 4.292], "neighbours": {"Si": {"O": {"number": 4.002, "distance_angstrom": 1.64}}, "Sr": {"O": {"number": 7.027, "distance_angstrom": 2.667}}, "Ta": {"O": {"number": 5.597, "distance_angstrom": 2.0}}}, "small_cells": {"asked": 6, "relaxed": 6, "with_hse06": 6, "whose_relaxation_ended_early": 0, "with_crystalline_order": 0}, "run_times": ["a learned potential's quench at 7 K/ps in LAMMPS, 4 melts to a run, 4 runs (399 to 403 atoms): 3,235 to 4,388 s each on 4 vCPUs (AMD EPYC).", "a learned potential's quench of 6 small cells in LAMMPS (82 atoms): 163 s on 4 vCPUs (AMD EPYC).", "r²SCAN relaxation, 6 runs (82 atoms): 49 to 157 s each on 16 vCPUs (AMD EPYC, Intel Xeon).", "r²SCAN single point, 6 runs (82 atoms): 6 to 30 s each on 16 vCPUs (AMD EPYC, Intel Xeon).", "HSE06 single point, 6 runs (82 atoms): 15 to 59 s each on 16 vCPUs (AMD EPYC, Intel Xeon)."]}